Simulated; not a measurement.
{"material": "amorphous SiO₂/largely crystalline HfO₂ with an oxide layer of 50% Ca and 50% Mg, at 10.9×10¹⁴ cations/cm²", "family": "thinner and thicker dipole layers between amorphous silica and largely crystalline hafnia", "design": {"dopant": "Ca", "codopant": "Mg", "share": 50, "cations": 12}, "added_cations_1e14_per_cm2": {"Ca": 5.44, "Mg": 5.44}, "method": "Learned potentials made this structure. NEP89 quenched the two films, and PET-MAD relaxed them, and then, with every mass set to 25 u, melted the middle of the stack at 5000 K, held it at 3200 K for 4.5 ps, cooled it to 1400 K in 9 ps and then to 100 K, and relaxed it. r²SCAN at 500 eV (PAW, Γ point, dipole correction) then relaxed it for up to 12 steps, towards 0.12 eV/Å. Atoms tagged 0 stayed where the potentials put them, and those tagged 2 moved as one body. The undoped stacks' and crystalline oxides' values were calculated beforehand in the DFT code, with the same PAW files. A threshold shift is the vacuum step of a blank, which is the same stack with a layer of HfO₂, less this stack's. The blank's layer has as many cations as this one. What HSE06 adds to the blank is taken from a blank with eight. No cell was tested for whether bonds still join the silica to the hafnia.", "check_against_measurements": "At this dose the method failed its check. With La, Al and Y, mean shifts from the blank were 0.37 V off, where predicting no shift gives 0.29, though the three came out in the measured order. From the stack with no layer, which wasn't the check's zero, they were 0.20 V off. The measured values were interpolated or scaled from other doses, and the other elements and quantities are unchecked at this one. No measured shift was compared for Ca. Measured with Mg alone, in other stacks: −0.2 V (Ritzenthaler et al., ICICDT 2015) and −0.5 V (Sato et al., VLSI Symposium 2008), both at unknown doses.", "limits": "There is no silicon channel, gate metal or fixed charge, and the layer was put at the interface by hand. The potentials have no explicit long-range electrostatics. PET-MAD's energies favour large dipoles more than r²SCAN's do, so it probably exaggerates differences between layers. The slab's free faces can set its gap. The melt's height is fixed by an assumed volume for each oxide, which the added thickness mostly repeats.", "note": "This is one small glass. Its step scatters from glass to glass by 0.6 to 1.2 V, depending on the layer, so only the mean of many is a prediction. A state's shares are as the DFT code divides it among the atoms, and another division would give other shares.", "zero_of_the_shifts": "The blank only adds HfO₂ to HfO₂, which should shift nothing, yet its vacuum step lies 0.41 ± 0.05 V from that of the stack with no layer, for an unknown cause. So the zero of these shifts is unsure by about that much, and those from the blank were mostly more negative than the measured ones.", "threshold_shift_of_all_cells_V": {"mean": -1.0, "standard_error": 0.08, "cells": 127, "mean_from_the_stack_with_no_layer": -0.579}, "r2SCAN": {"vacuum_step_hafnia_less_silica_eV": 0.156, "slab_gap_eV": 4.037, "highest_filled_state_shares": {"O": 0.93, "Si": 0.01, "Hf": 0.02, "Ca": 0.02, "Mg": 0.02}, "lowest_empty_state_shares": {"O": 0.69, "Si": 0.24, "Hf": 0.0, "Ca": 0.05, "Mg": 0.02}, "threshold_shift_V": -1.843, "largest_force_left_eV_per_angstrom": 0.255, "dopants": {"Ca": {"effective_coordination_number": 4.66, "oxygen_bond_angstrom": 2.353, "share_of_its_oxygens_on_Si": 0.54, "share_of_its_oxygens_on_Hf": 0.46}, "Mg": {"effective_coordination_number": 4.01, "oxygen_bond_angstrom": 2.018, "share_of_its_oxygens_on_Si": 0.5, "share_of_its_oxygens_on_Hf": 0.55}}, "Si_O_Si_bridges": 40, "oxygens_on_one_Si": 16, "O_O_bonds": 0}, "structure_from_the_learned_potentials": {"cell_angstrom": [10.5, 10.5, 29.0], "elements": "O O O O O Si O Si O O O O Si O Si O Si O Si O O O O Si O Si Si Si O Si O O O Si O Si Si O Si Si O O Si O O Si O Si O O O O O O O Si Si O O O O Si O O O O O O Si O O Si O Hf O O O O Hf Hf O O Hf O O Hf O O Hf O Hf O O O O O Hf O Hf O O O O O O O Hf O O O Hf Hf Hf O O Hf O Hf Hf O O O Hf Hf Hf O O O O O O Hf Hf Hf O O Hf O O O O O O Hf Ca O O Ca Ca O Mg Ca Mg O Mg O Mg O Mg O Mg Ca O O O O O Ca", "tags": "000101110101011001100000000101101110000000101101110011000101111110111101122221211211221121212222121122221221211221121212221111222112111211111212111111111111111111111111", "positions_angstrom": [[1.98, 3.914, 7.779], [7.871, 2.614, 7.897], [5.545, 5.747, 6.401], [4.974, 8.145, 10.226], [4.013, 0.08, 5.821], [0.067, 0.691, 11.572], [3.339, 3.975, 10.375], [2.216, 5.049, 10.948], [9.98, 6.447, 5.019], [7.548, 4.418, 12.161], [4.756, 4.007, 8.169], [6.884, 1.914, 12.644], [0.583, 4.335, 8.509], [7.168, 9.51, 9.698], [2.641, 10.022, 12.147], [0.914, 9.46, 8.759], [7.845, 2.907, 6.282], [9.277, 10.315, 11.052], [1.94, 0.11, 9.39], [8.814, 4.104, 5.761], [8.344, 1.584, 5.447], [6.611, 7.559, 8.078], [1.002, 4.284, 5.365], [5.262, 9.753, 6.437], [1.362, 9.98, 6.245], [8.335, 0.04, 5.969], [10.143, 5.045, 5.86], [8.724, 5.655, 15.127], [5.351, 8.254, 5.814], [4.682, 6.835, 11.139], [10.39, 1.904, 12.6], [2.798, 0.661, 8.073], [8.327, 7.709, 11.172], [6.978, 0.486, 13.439], [1.728, 4.449, 12.323], [9.176, 7.733, 5.658], [5.084, 4.227, 6.599], [10.095, 8.07, 6.954], [2.203, 3.553, 6.191], [0.196, 9.522, 7.31], [6.27, 3.27, 6.031], [4.989, 9.603, 8.024], [8.013, 9.313, 11.124], [9.394, 0.018, 7.224], [8.26, 2.43, 10.463], [4.854, 4.18, 9.769], [2.123, 1.965, 5.886], [4.599, 1.187, 15.1], [5.441, 5.599, 16.436], [3.198, 8.708, 12.835], [6.756, 10.362, 6.308], [8.835, 9.25, 5.04], [3.063, 6.444, 11.218], [7.995, 0.384, 14.651], [10.26, 2.956, 8.681], [2.582, 0.539, 6.473], [6.294, 7.138, 6.531], [2.919, 9.986, 10.496], [7.734, 7.048, 5.85], [3.232, 0.388, 15.379], [8.449, 4.803, 9.313], [7.175, 3.039, 11.52], [5.522, 6.81, 12.516], [4.468, 2.771, 14.726], [0.946, 1.1, 10.216], [10.331, 5.324, 7.462], [5.706, 3.119, 10.662], [1.009, 5.211, 9.826], [8.688, 3.241, 9.138], [9.035, 6.709, 16.373], [3.7, 4.014, 5.783], [5.897, 8.741, 9.066], [6.704, 2.764, 18.159], [1.816, 7.358, 22.453], [5.313, 0.675, 23.981], [0.065, 0.988, 22.154], [5.312, 3.482, 23.919], [3.95, 5.252, 18.888], [8.816, 2.108, 22.448], [5.347, 1.201, 18.585], [8.982, 9.952, 19.831], [1.813, 0.675, 23.976], [3.356, 3.645, 19.868], [0.435, 2.473, 18.05], [5.317, 8.735, 23.927], [5.316, 7.359, 22.457], [6.81, 5.502, 19.09], [0.041, 7.497, 18.358], [3.566, 10.024, 23.552], [5.31, 2.624, 20.268], [0.067, 10.026, 23.55], [7.335, 6.225, 14.412], [3.565, 0.989, 22.161], [8.816, 5.923, 23.978], [5.31, 5.921, 23.98], [7.069, 8.767, 21.976], [1.883, 1.045, 18.372], [0.065, 6.241, 22.158], [5.286, 6.708, 14.744], [5.238, 7.664, 20.16], [1.814, 5.922, 23.974], [3.565, 6.242, 22.158], [1.812, 3.482, 23.913], [7.064, 6.243, 22.165], [3.465, 2.436, 18.227], [3.558, 3.512, 21.963], [0.062, 4.771, 23.543], [5.266, 10.264, 20.163], [0.065, 8.762, 21.972], [1.605, 4.718, 19.91], [0.083, 3.415, 19.806], [3.561, 4.772, 23.544], [5.314, 2.108, 22.452], [8.807, 2.461, 20.361], [1.791, 7.989, 15.41], [7.066, 10.025, 23.556], [7.054, 7.888, 18.123], [1.814, 2.107, 22.445], [7.102, 9.207, 19.795], [1.818, 8.733, 23.922], [8.814, 3.484, 23.917], [0.06, 3.513, 21.96], [3.009, 9.155, 16.449], [5.278, 6.586, 18.276], [0.074, 8.83, 19.896], [4.925, 8.368, 15.758], [7.063, 3.516, 21.966], [7.065, 0.993, 22.167], [8.817, 8.734, 23.93], [1.292, 5.339, 17.04], [3.707, 10.349, 18.17], [7.063, 4.773, 23.549], [7.258, 3.646, 19.779], [3.577, 8.991, 19.847], [8.757, 7.455, 20.296], [8.82, 0.676, 23.978], [8.638, 6.546, 18.486], [1.815, 2.2, 20.309], [9.178, 4.662, 19.013], [6.917, 0.017, 18.298], [1.677, 10.094, 19.771], [3.574, 8.766, 21.971], [8.627, 4.204, 15.87], [8.816, 7.361, 22.458], [6.565, 3.336, 16.042], [2.996, 0.98, 12.724], [5.511, 1.176, 16.451], [2.946, 4.295, 15.892], [8.86, 6.838, 9.117], [0.966, 10.026, 12.358], [0.486, 6.995, 16.426], [6.892, 9.739, 16.251], [0.214, 3.794, 13.411], [1.922, 7.613, 20.358], [7.528, 6.294, 12.403], [1.315, 10.28, 16.96], [0.043, 3.803, 16.571], [7.097, 9.75, 12.37], [2.348, 7.233, 13.685], [5.467, 0.31, 14.04], [1.959, 6.276, 18.771], [3.764, 2.924, 12.554], [9.924, 5.595, 14.047], [5.322, 5.668, 10.158], [3.578, 5.88, 14.349], [3.431, 7.787, 18.091], [1.095, 3.112, 15.056], [1.104, 0.949, 14.52]]}, "structure_after_r2SCAN": {"cell_angstrom": [10.5, 10.5, 29.0], "elements": "O O O O O Si O Si O O O O Si O Si O Si O Si O O O O Si O Si Si Si O Si O O O Si O Si Si O Si Si O O Si O O Si O Si O O O O O O O Si Si O O O O Si O O O O O O Si O O Si O Hf O O O O Hf Hf O O Hf O O Hf O O Hf O Hf O O O O O Hf O Hf O O O O O O O Hf O O O Hf Hf Hf O O Hf O Hf Hf O O O Hf Hf Hf O O O O O O Hf Hf Hf O O Hf O O O O O O Hf Ca O O Ca Ca O Mg Ca Mg O Mg O Mg O Mg O Mg Ca O O O O O Ca", "tags": "000101110101011001100000000101101110000000101101110011000101111110111101122221211211221121212222121122221221211221121212221111222112111211111212111111111111111111111111", "positions_angstrom": [[1.98, 3.914, 7.779], [7.871, 2.614, 7.897], [5.545, 5.747, 6.401], [4.911, 8.073, 10.158], [4.013, 0.08, 5.821], [0.063, 0.613, 11.484], [3.284, 3.917, 10.42], [2.165, 5.029, 10.9], [9.98, 6.447, 5.019], [7.527, 4.282, 12.124], [4.756, 4.007, 8.169], [6.905, 1.759, 12.551], [0.583, 4.335, 8.509], [7.101, 9.493, 9.764], [2.64, 9.919, 12.114], [0.914, 9.46, 8.759], [7.845, 2.907, 6.282], [9.334, 10.206, 10.878], [1.966, 0.084, 9.384], [8.814, 4.104, 5.761], [8.344, 1.584, 5.447], [6.611, 7.559, 8.078], [1.002, 4.284, 5.365], [5.262, 9.753, 6.437], [1.362, 9.98, 6.245], [8.335, 0.04, 5.969], [10.143, 5.045, 5.86], [8.611, 5.358, 14.927], [5.351, 8.254, 5.814], [4.641, 6.777, 11.081], [10.291, 1.797, 12.518], [2.798, 0.661, 8.073], [8.352, 7.611, 11.071], [6.947, 0.373, 13.383], [1.479, 4.551, 12.237], [9.176, 7.733, 5.658], [5.084, 4.227, 6.599], [10.095, 8.07, 6.954], [2.203, 3.553, 6.191], [0.196, 9.522, 7.31], [6.27, 3.27, 6.031], [4.989, 9.603, 8.024], [8.075, 9.218, 11.08], [9.394, 0.018, 7.224], [8.284, 2.361, 10.432], [4.804, 4.087, 9.786], [2.123, 1.965, 5.886], [4.469, 0.854, 14.875], [5.258, 5.35, 16.283], [3.098, 8.542, 12.759], [6.756, 10.362, 6.308], [8.835, 9.25, 5.04], [3.024, 6.402, 11.19], [7.8, 0.488, 14.739], [10.26, 2.956, 8.681], [2.582, 0.539, 6.473], [6.294, 7.138, 6.531], [2.917, 9.892, 10.461], [7.734, 7.048, 5.85], [3.107, 0.038, 15.126], [8.476, 4.785, 9.33], [7.131, 2.92, 11.453], [5.501, 6.769, 12.437], [4.443, 2.474, 14.71], [0.988, 1.097, 10.194], [10.331, 5.324, 7.462], [5.738, 3.015, 10.534], [1.008, 5.276, 9.755], [8.69, 3.222, 9.144], [8.855, 6.297, 16.25], [3.7, 4.014, 5.783], [5.875, 8.718, 9.065], [6.521, 2.428, 17.892], [1.61, 7.023, 22.213], [5.108, 0.34, 23.74], [-0.14, 0.653, 21.914], [5.107, 3.147, 23.678], [3.736, 4.876, 18.578], [8.611, 1.773, 22.208], [5.163, 0.853, 18.346], [8.792, 9.619, 19.624], [1.608, 0.34, 23.736], [3.15, 3.304, 19.631], [0.267, 2.174, 17.761], [5.112, 8.4, 23.687], [5.111, 7.024, 22.217], [6.62, 5.169, 18.924], [-0.145, 7.159, 18.127], [3.361, 9.688, 23.312], [5.109, 2.291, 20.01], [-0.138, 9.69, 23.31], [7.226, 5.97, 14.273], [3.36, 0.654, 21.92], [8.61, 5.587, 23.738], [5.105, 5.586, 23.74], [6.864, 8.432, 21.735], [1.697, 0.724, 18.113], [-0.14, 5.906, 21.918], [5.184, 6.393, 14.582], [5.021, 7.316, 19.963], [1.608, 5.586, 23.734], [3.36, 5.907, 21.918], [1.606, 3.147, 23.673], [6.859, 5.908, 21.925], [3.262, 2.139, 17.95], [3.353, 3.176, 21.723], [-0.143, 4.436, 23.303], [5.067, 9.924, 19.922], [-0.14, 8.427, 21.732], [1.404, 4.372, 19.672], [-0.122, 3.067, 19.554], [3.356, 4.437, 23.304], [5.109, 1.772, 22.211], [8.611, 2.116, 20.114], [1.689, 7.63, 15.208], [6.861, 9.69, 23.316], [6.862, 7.563, 17.915], [1.609, 1.772, 22.204], [6.924, 8.878, 19.589], [1.613, 8.398, 23.682], [8.609, 3.148, 23.677], [-0.145, 3.178, 21.72], [2.879, 8.829, 16.216], [5.104, 6.262, 18.12], [-0.126, 8.485, 19.662], [4.77, 8.077, 15.528], [6.858, 3.181, 21.725], [6.86, 0.658, 21.927], [8.612, 8.399, 23.69], [1.22, 5.041, 16.824], [3.492, 10.038, 17.952], [6.858, 4.437, 23.309], [7.057, 3.289, 19.532], [3.366, 8.672, 19.622], [8.571, 7.126, 20.079], [8.615, 0.341, 23.738], [8.442, 6.198, 18.299], [1.619, 1.854, 20.048], [8.978, 4.314, 18.776], [6.767, -0.298, 18.105], [1.456, 9.749, 19.486], [3.369, 8.43, 21.73], [8.67, 3.815, 15.458], [8.611, 7.026, 22.218], [6.798, 2.56, 15.708], [3.02, 0.883, 12.655], [5.332, 0.677, 16.259], [3.136, 4.052, 16.09], [8.986, 6.787, 9.086], [0.95, 9.962, 12.291], [0.333, 6.637, 16.168], [6.758, 9.364, 16.102], [0.016, 3.683, 13.291], [1.727, 7.282, 20.123], [7.478, 6.175, 12.266], [1.143, 10.028, 16.64], [0.086, 3.524, 16.289], [7.361, 9.586, 12.473], [2.293, 6.916, 13.47], [5.406, 0.055, 13.798], [1.758, 5.956, 18.561], [3.081, 3.031, 13.02], [9.853, 5.515, 13.919], [5.275, 5.585, 10.152], [3.542, 5.469, 14.084], [3.273, 7.474, 17.875], [1.213, 2.911, 14.754], [0.971, 0.687, 14.455]]}, "run_times": ["melt and quench of 2 cells with the learned potential PET-MAD, 64 runs (168 atoms): 3,122 to 6,261 s each on 4 vCPUs (AMD EPYC, Intel Xeon).", "r²SCAN relaxation, 127 runs (168 atoms): 114 to 1,164 s each on 16 vCPUs (AMD EPYC, Intel Xeon).", "HSE06 single point, 4 runs (168 atoms): 612 to 856 s each on 16 vCPUs (AMD EPYC, Intel Xeon)."]}